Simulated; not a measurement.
{"formula": "C18H10FeN4", "space_group": "P-1", "property": "spin–orbit splittings at the band edges", "method": {"name": "r²SCAN with spin–orbit coupling", "program": "dft", "known_error": "In our tests on 11 semiconductors with no atom heavier than tellurium, r²SCAN's split-off energies were typically 5% under the measured ones (in Carrier and Wei, arXiv:cond-mat/0403409), while its gaps are usually too narrow, and its spin splittings have had only one test against measurement (Sakano et al., arXiv:1205.3005)."}, "notes": ["The bands, and so the gap, were made self-consistent with spin–orbit coupling, with no atom moved.", "The crystal has an inversion, which with time reversal keeps every level twofold, so no band's spins are split.", "Coordinates of k are in the reciprocal axes of the conventional cell."], "caution": "The crystal's structure or ground state is in some doubt; see the notes after the results.", "values": {"r²SCAN_gap_without_the_coupling_eV": 0.93, "r²SCAN_gap_with_the_coupling_eV": 0.91, "valence_top_at": "zone-boundary point k = (0, 0, 0.5)", "conduction_bottom_at": "zone-boundary point k = (0, 0, 0.5)", "valence_spin_splitting_meV": 0, "valence_spin_splitting_coefficient_α_eV_Å": 0, "conduction_spin_splitting_meV": 0, "conduction_spin_splitting_coefficient_α_eV_Å": 0}, "structure": {"cell": {"a": 8.411, "b": 9.53, "c": 9.693, "alpha": 71.72, "beta": 91.19, "gamma": 74.31}, "sites": [["Fe", "2i", 0.2258, 0.386, 0.3351], ["C", "2i", 0.0126, 0.5002, 0.1978], ["C", "2i", 0.0749, 0.7967, 0.8236], ["C", "2i", 0.077, 0.2337, 0.1571], ["C", "2i", 0.1062, 0.9287, 0.842], ["C", "2i", 0.1109, 0.3742, 0.1546], ["C", "2i", 0.1097, 0.6025, 0.1922], ["C", "2i", 0.1673, 0.3175, 0.5455], ["C", "2i", 0.2177, 0.6924, 0.7992], ["C", "2i", 0.2147, 0.1214, 0.1254], ["C", "2i", 0.2128, 0.8974, 0.3354], ["C", "2i", 0.2562, 0.1868, 0.509], ["C", "2i", 0.2689, 0.4185, 0.5286], ["C", "2i", 0.2678, 0.5415, 0.1504], ["C", "2i", 0.2717, 0.4005, 0.1292], ["C", "2i", 0.2762, 0.9696, 0.2053], ["C", "2i", 0.4116, 0.875, 0.1589], ["C", "2i", 0.4128, 0.2068, 0.4679], ["C", "2i", 0.4207, 0.3501, 0.4808], ["N", "2i", 0.1384, 0.0337, 0.8586], ["N", "2i", 0.1594, 0.8398, 0.4402], ["N", "2i", 0.3381, 0.6105, 0.78], ["N", "2i", 0.4803, 0.1996, 0.8823], ["H", "2i", 0.043, 0.3378, 0.5764], ["H", "2i", 0.0684, 0.7084, 0.2173], ["H", "2i", 0.1126, 0.483, 0.7736], ["H", "2i", 0.2085, 0.0927, 0.5074], ["H", "2i", 0.2353, 0.5292, 0.5453], ["H", "2i", 0.2775, 0.1649, 0.0314], ["H", "2i", 0.3716, 0.5887, 0.1424], ["H", "2i", 0.376, 0.3278, 0.097], ["H", "2i", 0.507, 0.1309, 0.4289], ["H", "2i", 0.4792, 0.5999, 0.5495]], "relaxed_in": "r²SCAN+rVV10", "starting_structure": "a measured one from the Crystallography Open Database"}, "ground_state": {"method": "r²SCAN+rVV10", "program": "dft", "energy_above_hull_meV_per_atom": 375, "magnetic_order": "none"}, "notes_on_the_results": {"notes": ["Without the coupling, the valence edge at the zone-boundary point k = (0, 0, 0.5) has three levels within 47 meV. With it, the second pair of levels there lies 47 meV lower than the first, and the third 100 meV lower. The closest fit to one threefold level has a split-off energy of 67 meV. That doesn't count as a value, since without the coupling another level lies only 39 meV beyond them, and may be among those pairs.", "Without the coupling, the conduction edge isn't a threefold level that lies clear of the other bands, so it gets no split-off energy.", "The remaining notes are on the crystal's structure and ground state.", "Its volume ends 8% smaller than in the measured structure from which it began. The calculation leaves out thermal and zero-point expansion.", "In our tests on crystals of molecules, so narrow a gap in r²SCAN+rVV10 was typically 40 to 50% narrower than HSE06's."]}, "run_times": {"this_property": ["r²SCAN single point, 2 runs (66 atoms): 13 s (18 k-points) and 25 s (60 k-points) on 16 vCPUs.", "r²SCAN single point with band energies, 2 runs (66 atoms, 36 k-points): 22 s (bands at 53 k-points) and 1.9 min (bands at 126 k-points) on 16 vCPUs.", "r²SCAN+SOC single point with band energies (66 atoms, 36 k-points, with a search for the band edges over many further k-points): 48 s on 16 vCPUs (AMD EPYC).", "Together these used 58 vCPU-minutes."]}}